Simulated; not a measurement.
{"formula": "MnPtAu2", "space_group": "I4/mmm", "property": "Bader charges", "method": {"name": "r²SCAN, with Bader's analysis of the density", "program": "our DFT code", "known_error": "In our tests on over 100 crystals, our DFT code's and VASP's mean charges of an element differed by 0.01 e in the median, and by about 0.3 e at most, in perchlorates, where our DFT code's match a calculation with all the electrons."}, "notes": ["A Bader charge is not an oxidation state: in a salt it's usually smaller, and in an alloy it also counts how the atoms share the space.", "Our own script averages the atoms' charges, and gives any maximum of the density on a bond between two like atoms of a non-metal or metalloid to those atoms.", "Electrons between the atoms, as in an electride, count as an atom's unless the density has a maximum there.", "The values leave out spin–orbit coupling.", "The remaining notes are on the crystal's structure and ground state.", "r²SCAN can give a metal moments that are too large, or that the real one lacks, and can choose the wrong order."], "values": {"mean_charges_e": {"Mn": 1.08, "Pt": -0.52, "Au": -0.28}, "mean_basin_volumes_Å3": {"Mn": 10.7, "Pt": 17.9, "Au": 18.4}}, "structure": {"cell": {"a": 4.035, "c": 16.072}, "sites": [["Mn", "4e", 0, 0, 0.1375], ["Pt", "4d", 0, 0.5, 0.25], ["Au", "4c", 0, 0.5, 0], ["Au", "4e", 0, 0, 0.3743]], "relaxed_in": "r²SCAN", "starting_structure": "a calculated one from the Alexandria database"}, "ground_state": {"method": "r²SCAN", "program": "our DFT code", "energy_above_hull_meV_per_atom": 49, "magnetic_order": "antiferromagnetic"}, "run_times": {"this_property": ["Our DFT code, r²SCAN single point with Bader charges (16 atoms, 324 k-points, spin-polarised): 28 s on 16 vCPUs (AMD EPYC)."]}}